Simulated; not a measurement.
{"formula": "Pt5InBi", "space_group": "P4/mmm", "property": "Bader charges", "method": {"name": "r²SCAN, with Bader's analysis of the density", "program": "our DFT code", "known_error": "In our tests on over 100 crystals, our DFT code's and VASP's mean charges of an element differed by 0.01 e in the median, and by about 0.3 e at most, in perchlorates, where our DFT code's match a calculation with all the electrons."}, "notes": ["A Bader charge is not an oxidation state: in a salt it's usually smaller, and in an alloy it also counts how the atoms share the space.", "Our own script averages the atoms' charges, and gives any maximum of the density on a bond between two like atoms of a non-metal or metalloid to those atoms.", "Electrons between the atoms, as in an electride, count as an atom's unless the density has a maximum there.", "The values leave out spin–orbit coupling."], "structure": {"cell": {"a": 4.022, "c": 7.87}, "sites": [["Pt", "1a", 0, 0, 0], ["Pt", "4i", 0, 0.5, 0.2524], ["In", "1c", 0.5, 0.5, 0], ["Bi", "1b", 0, 0, 0.5]], "relaxed_in": "r²SCAN", "starting_structure": "a calculated one from the Alexandria database"}, "values": {"mean_charges_e": {"Pt": -0.4, "In": 1.18, "Bi": 0.79}, "mean_basin_volumes_Å3": {"Pt": 18.9, "In": 12.6, "Bi": 20.1}}, "ground_state": {"method": "r²SCAN", "program": "our DFT code", "energy_above_hull_meV_per_atom": 56, "magnetic_order": "none"}, "run_times": {"this_property": ["Our DFT code, r²SCAN single point with Bader charges (7 atoms, 720 k-points): 21 s on 4 vCPUs (AMD EPYC)."]}}